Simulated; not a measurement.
{"material": "amorphous Si₇₇Y₂₃ oxynitride with 52% N", "family": "silicate glasses and oxynitrides", "design": {"base": "Si", "second": "Y", "second_percent": 23, "third": null, "third_percent": 0, "fourth": null, "fourth_percent": 0, "nitrogen": 52}, "nominal_atomic_percent": {"N": 31.17, "O": 28.77, "Si": 30.85, "Y": 9.21}, "method": "One cell of this glass, which learned potentials quenched from the melt and DFT then relaxed. One cell's values scatter about the glass's. Springs kept the hot anions from pairing. So fast a quench leaves more disorder than a real glass has, and the composition may really crystallise or unmix. VASP then calculated the cells in r²SCAN+rVV10 at one k-point, without spin. A cell counts as relaxed if no force is over 0.15 eV/Å. A learned potential proposes how the ions follow a strain or a field, and directions in which it slides are pinned. That can leave one cell's modulus a fifth too high. The moduli are Voigt's averages, an upper bound. Neighbours are counted within 1.32 times the cation's usual distance to its three nearest anions, and their means are over the cations. The mean bond length averages each kind of bond's median. The formation energy is from the elements' crystals and molecules, whose runs had their own cutoff and k-meshes, with no correction. The electrons' responses are plain r²SCAN's. The spectrum is of independent electrons on a finer mesh, with the empty bands raised by HSE06's shift. Tauc's line is fitted where α is 30,000 to 200,000 per cm, and no gap is given where it ends well below the cells' lowest transitions. The index is at 633 nm, from ε∞ in a finite field, with that spectrum's dispersion.", "check_against_measurements": {"summary": "Against measurements on dense films and bulk glasses of oxides and oxynitrides, this method's mean error, and its root-mean-square error in a change, were: density 1% low and 5% (45 cases); Young's modulus 18% low and 21% (29 cases); index 1% high and 3% (34 cases); dielectric constant κ 3% low and 37% (76 cases); Tauc gap 13% low and 23% (31 cases, and 1 with no value). Over amorphous materials of all sorts, they were 1% high and 2% for 50 bond lengths, and 1% high and 13% for 53 coordination numbers. No formation energy or thermal conductivity was compared.", "properties": {"density": {"bar": "met", "least_change_taken_as_resolved": "12%"}, "Young's modulus": {"bar": "missed, with an error in a change of 21% (23% among films), against a bar of 11% and 64% for predicting no change", "least_change_taken_as_resolved": "26%"}, "refractive index": {"bar": "missed, with an error in a change of 4.1% among films, against a bar of 3.5% and 19% for predicting no change", "least_change_taken_as_resolved": "7%"}, "dielectric constant κ": {"bar": "missed, with an error in a change of 37% (45% among films), against a bar of 15% and 90% for predicting no change", "least_change_taken_as_resolved": "45%"}, "Tauc gap": {"bar": "missed, with an error in a change of 23%, against a bar of 9% and 39% for predicting no change", "least_change_taken_as_resolved": "26%"}, "mean bond length": {"bar": "missed, with an error in a change of 2.7% among films, against a bar of 2% and 22% for predicting no change", "least_change_taken_as_resolved": "4%"}, "mean coordination number": {"bar": "missed, with an error in a change of 13% (15% among films), against a bar of 10% and 69% for predicting no change", "least_change_taken_as_resolved": "17%"}}}, "atoms_in_the_cell": {"N": 32, "O": 29, "Si": 31, "Y": 10}, "density_g_per_cm3": 3.49, "youngs_modulus_gpa": 137.382, "mean_coordination": 4.561, "mean_bond_length_angstrom": 1.921, "formation_energy_ev_per_atom": -2.162, "bulk_modulus_gpa": 113.253, "shear_modulus_gpa": 52.928, "failures": [], "structure_from_the_learned_potential": {"cubic_cell_side_angstrom": 10.835, "positions_angstrom": {"N": [[1.621, 8.916, 5.848], [2.484, 4.036, 8.803], [9.422, 6.219, 8.576], [10.703, 1.947, 4.766], [2.129, 10.343, 1.34], [1.846, 1.627, 10.524], [6.929, 1.472, 4.909], [2.916, 6.707, 4.928], [4.336, 2.184, 7.56], [7.84, 4.628, 10.251], [5.485, 6.17, 10.671], [1.102, 9.65, 9.549], [5.463, 3.198, 10.035], [8.956, 0.84, 6.855], [5.878, 8.454, 9.074], [6.016, 4.671, 8.162], [6.501, 9.023, 0.894], [7.599, 8.223, 7.092], [4.18, 8.175, 7.004], [10.169, 4.206, 6.385], [3.368, 8.063, 9.92], [1.868, 0.2, 4.072], [3.541, 8.907, 3.258], [7.874, 10.248, 9.351], [10.023, 9.849, 4.943], [10.258, 6.949, 5.837], [4.063, 2.066, 1.449], [7.048, 9.522, 3.713], [6.129, 10.668, 7.066], [1.154, 4.637, 4.819], [10.349, 0.366, 2.637], [9.205, 8.597, 2.288]], "O": [[9.527, 2.587, 1.403], [9.717, 5.763, 0.648], [8.112, 0.321, 1.159], [6.968, 2.31, 7.647], [0.714, 0.336, 6.657], [1.82, 2.636, 6.523], [7.99, 5.784, 6.509], [3.657, 4.144, 3.9], [5.785, 7.005, 4.788], [3.543, 0.026, 6.123], [10.81, 3.573, 9.356], [9.748, 5.415, 3.556], [5.85, 0.64, 0.043], [2.157, 6.686, 2.161], [0.747, 8.782, 3.089], [6.52, 4.7, 3.411], [6.582, 2.756, 1.63], [3.477, 4.623, 6.44], [10.436, 0.39, 10.834], [7.128, 6.99, 2.497], [2.065, 3.923, 0.515], [1.496, 2.327, 2.462], [10.13, 8.724, 7.464], [5.296, 0.52, 3.125], [7.957, 7.385, 10.445], [1.845, 7.272, 7.797], [4.557, 6.443, 2.63], [3.996, 10.394, 8.665], [1.142, 6.768, 10.179]], "Si": [[2.669, 7.696, 6.391], [10.389, 5.399, 5.07], [6.191, 4.813, 9.915], [2.807, 4.974, 4.953], [3.021, 3.345, 7.39], [1.745, 8.102, 9.437], [7.32, 1.081, 6.547], [8.908, 7.096, 7.118], [4.499, 0.465, 7.416], [2.078, 9.753, 2.92], [10.746, 8.594, 5.957], [7.53, 8.574, 2.353], [7.183, 10.441, 0.024], [9.587, 1.019, 1.268], [6.009, 6.217, 3.385], [6.742, 0.29, 3.781], [6.359, 7.651, 10.54], [5.622, 3.033, 8.332], [1.278, 10.818, 10.777], [10.144, 0.584, 5.719], [5.497, 2.218, 0.553], [8.812, 6.034, 10.149], [2.455, 2.403, 1.143], [1.457, 3.204, 9.878], [3.237, 7.212, 3.274], [1.961, 10.57, 5.723], [10.11, 9.622, 3.238], [0.714, 1.311, 3.429], [0.547, 3.246, 5.669], [7.005, 9.394, 8.138], [4.266, 8.731, 8.675]], "Y": [[5.248, 2.853, 3.447], [10.0, 10.532, 8.643], [8.328, 4.265, 1.795], [4.37, 10.314, 1.345], [10.743, 6.849, 2.111], [8.472, 4.113, 7.898], [3.187, 6.016, 0.219], [5.985, 6.519, 6.953], [0.636, 5.435, 8.187], [5.175, 9.121, 5.076]]}}, "structure_relaxed_by_dft": {"cubic_cell_side_angstrom": 10.833, "positions_angstrom": {"N": [[1.621, 8.902, 5.845], [2.503, 4.066, 8.882], [9.448, 6.221, 8.557], [10.711, 1.927, 4.786], [2.144, 10.345, 1.343], [1.836, 1.636, 10.536], [6.951, 1.457, 4.891], [2.919, 6.693, 4.922], [4.304, 2.196, 7.562], [7.839, 4.642, 10.221], [5.484, 6.175, 10.662], [1.09, 9.625, 9.574], [5.477, 3.196, 10.024], [8.945, 0.831, 6.862], [5.871, 8.477, 9.071], [5.987, 4.677, 8.148], [6.516, 9.016, 0.888], [7.6, 8.254, 7.082], [4.173, 8.19, 7.003], [10.114, 4.204, 6.343], [3.369, 8.043, 9.909], [1.866, 0.183, 4.074], [3.555, 8.89, 3.258], [7.873, 10.27, 9.347], [10.028, 9.837, 4.931], [10.251, 6.945, 5.821], [4.066, 2.082, 1.454], [7.081, 9.494, 3.702], [6.107, 10.681, 7.064], [1.146, 4.629, 4.833], [10.345, 0.365, 2.635], [9.227, 8.579, 2.248]], "O": [[9.518, 2.603, 1.397], [9.704, 5.776, 0.632], [8.108, 0.332, 1.162], [6.945, 2.317, 7.616], [0.707, 0.309, 6.67], [1.745, 2.68, 6.632], [7.974, 5.813, 6.529], [3.685, 4.089, 3.988], [5.806, 7.025, 4.792], [3.529, 0.04, 6.12], [10.8, 3.58, 9.335], [9.76, 5.424, 3.519], [5.847, 0.643, 0.045], [2.186, 6.673, 2.141], [0.753, 8.769, 3.081], [6.549, 4.69, 3.453], [6.586, 2.776, 1.62], [3.411, 4.66, 6.5], [10.432, 0.4, 10.83], [7.137, 6.968, 2.482], [2.02, 3.925, 0.559], [1.492, 2.318, 2.48], [10.117, 8.705, 7.451], [5.328, 0.498, 3.11], [7.949, 7.386, 10.386], [1.842, 7.264, 7.792], [4.575, 6.398, 2.651], [3.974, 10.405, 8.666], [1.138, 6.743, 10.176]], "Si": [[2.673, 7.689, 6.381], [10.372, 5.399, 5.046], [6.187, 4.819, 9.9], [2.798, 4.965, 4.977], [2.993, 3.37, 7.45], [1.744, 8.081, 9.44], [7.314, 1.076, 6.533], [8.913, 7.125, 7.121], [4.481, 0.476, 7.415], [2.087, 9.738, 2.921], [10.745, 8.585, 5.939], [7.552, 8.555, 2.338], [7.186, 10.443, 0.025], [9.587, 1.029, 1.273], [6.032, 6.209, 3.403], [6.788, 0.269, 3.755], [6.354, 7.655, 10.524], [5.605, 3.041, 8.317], [1.281, 10.817, 10.784], [10.132, 0.567, 5.723], [5.494, 2.227, 0.549], [8.818, 6.037, 10.12], [2.45, 2.402, 1.163], [1.437, 3.216, 9.909], [3.257, 7.192, 3.269], [1.952, 10.555, 5.719], [10.107, 9.61, 3.22], [0.712, 1.297, 3.44], [0.519, 3.245, 5.678], [7.002, 9.417, 8.137], [4.254, 8.741, 8.675]], "Y": [[5.28, 2.839, 3.463], [10.005, 10.517, 8.648], [8.32, 4.294, 1.779], [4.384, 10.31, 1.353], [10.787, 6.84, 2.058], [8.451, 4.119, 7.868], [3.19, 5.964, 0.182], [5.979, 6.547, 6.959], [0.645, 5.419, 8.136], [5.196, 9.142, 5.073]]}}, "run_times": ["melt and quench on the learned potential PET-MAD-S 1.6 (with VASP's single points, to correct its pressure), 6 runs (100 to 102 atoms): 7,463 to 8,104 s each on 4 vCPUs (AMD EPYC).", "r²SCAN+rVV10 relaxation in VASP, 6 runs (100 to 102 atoms): 206 to 487 s each on 16 vCPUs (AMD EPYC, Intel Xeon).", "r²SCAN response to a field in VASP, 4 runs (100 to 102 atoms): 815 to 2,132 s each on 16 vCPUs (AMD EPYC).", "r²SCAN+rVV10 force constants in VASP, 4 runs (100 to 102 atoms): 329 to 864 s each on 16 vCPUs (AMD EPYC, Intel Xeon).", "r²SCAN+rVV10 elastic constants in VASP, 6 runs (100 to 102 atoms): 511 to 2,420 s each on 16 vCPUs (AMD EPYC, Intel Xeon).", "HSE06 levels in VASP, 4 runs (100 to 102 atoms): 137 to 257 s each on 16 vCPUs (AMD EPYC, Intel Xeon).", "r²SCAN optical spectrum in VASP, 4 runs (100 to 102 atoms): 330 to 793 s each on 16 vCPUs (AMD EPYC, Intel Xeon)."]}